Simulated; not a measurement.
{"material": "amorphous In₄₂Zn₄₀Mg₁₈ oxide", "family": "amorphous oxide semiconductors", "design": {"base": "In", "second": "Zn", "second_percent": 40, "third": "Mg", "third_percent": 18, "fourth": null, "fourth_percent": 0}, "nominal_atomic_percent": {"In": 19.0, "Mg": 8.14, "O": 54.75, "Zn": 18.1}, "method": "One cell of this glass, which learned potentials quenched from the melt and DFT then relaxed. One cell's values scatter about the glass's. Springs kept the hot anions from pairing. So fast a quench leaves more disorder than a real glass has, and the composition may really crystallise or unmix. VASP then calculated the cells in r²SCAN+rVV10 at one k-point, without spin. A cell counts as relaxed if no force is over 0.15 eV/Å. A learned potential proposes how the ions follow a strain or a field, and directions in which it slides are pinned. That can leave one cell's modulus a fifth too high. The moduli are Voigt's averages, an upper bound. Neighbours are counted within 1.32 times the cation's usual distance to its three nearest anions, and their means are over the cations. The mean bond length averages each kind of bond's median. The formation energy is from the elements' crystals and molecules, whose runs had their own cutoff and k-meshes, with no correction. The electrons' responses are plain r²SCAN's. ε∞ is from our DFT code, by perturbation theory on a 3×3×3 mesh, with the cells as VASP had relaxed them. The ions' part of κ is VASP's, with Born charges from a finite field at one k-point. The spectrum is VASP's, of independent electrons on a 3×3×3 mesh, with the empty bands raised by HSE06's shift. Tauc's line is fitted where α is 30,000 to 200,000 per cm, and no gap is given where it ends well below the cells' lowest transitions. The index is at 633 nm, from our DFT code's ε∞, with that spectrum's dispersion.", "check_against_measurements": {"summary": "Against measurements on dense films and bulk glasses of oxides and oxynitrides, this method's mean error, and its root-mean-square error in a change, were: density 1% low and 5% (45 cases); Young's modulus 18% low and 21% (29 cases); index 1% high and 3% (34 cases); dielectric constant κ 3% low and 37% (76 cases); Tauc gap 13% low and 23% (31 cases, and 1 with no value). Over amorphous materials of all sorts, they were 1% high and 2% for 50 bond lengths, and 1% high and 13% for 53 coordination numbers. No formation energy or thermal conductivity was compared. Those cases had ε∞ from VASP's finite field at one k-point, so the index and κ with our DFT code's ε∞ haven't been compared with measurements.", "properties": {"density": {"bar": "met", "least_change_taken_as_resolved": "12%"}, "Young's modulus": {"bar": "missed, with an error in a change of 21% (23% among films), against a bar of 11% and 64% for predicting no change", "least_change_taken_as_resolved": "26%"}, "refractive index": {"bar": "missed, with an error in a change of 4.1% among films, against a bar of 3.5% and 19% for predicting no change", "least_change_taken_as_resolved": "7%"}, "dielectric constant κ": {"bar": "missed, with an error in a change of 37% (45% among films), against a bar of 15% and 90% for predicting no change", "least_change_taken_as_resolved": "57%"}, "mean bond length": {"bar": "missed, with an error in a change of 2.7% among films, against a bar of 2% and 22% for predicting no change", "least_change_taken_as_resolved": "4%"}, "mean coordination number": {"bar": "missed, with an error in a change of 13% (15% among films), against a bar of 10% and 69% for predicting no change", "least_change_taken_as_resolved": "17%"}}}, "atoms_in_the_cell": {"In": 20, "Mg": 8, "O": 56, "Zn": 18}, "density_g_per_cm3": 5.921, "youngs_modulus_gpa": 111.472, "mean_coordination": 4.826, "mean_bond_length_angstrom": 2.074, "formation_energy_ev_per_atom": -1.859, "static_dielectric_constant": 14.289, "refractive_index": 2.125, "bulk_modulus_gpa": 109.376, "shear_modulus_gpa": 41.902, "electronic_dielectric_constant": 4.244, "hse06_gap_between_levels_at_gamma_ev": 2.163, "failures": [], "structure_from_the_learned_potential": {"cubic_cell_side_angstrom": 10.872, "positions_angstrom": {"In": [[5.038, 10.602, 4.205], [3.313, 5.008, 2.638], [5.35, 2.524, 1.257], [4.256, 4.714, 9.876], [9.919, 9.061, 5.408], [10.768, 10.63, 1.114], [8.89, 7.547, 0.07], [4.805, 7.379, 5.028], [1.978, 8.277, 2.824], [0.908, 9.529, 8.625], [9.635, 6.52, 8.16], [2.237, 9.436, 5.651], [6.341, 3.202, 4.299], [0.592, 3.758, 3.571], [8.277, 6.319, 5.216], [8.459, 1.858, 0.832], [6.525, 5.831, 2.01], [3.189, 10.687, 1.166], [1.831, 2.992, 0.53], [1.16, 1.439, 6.477]], "Mg": [[4.37, 2.056, 6.43], [8.251, 9.62, 2.963], [2.267, 1.208, 3.543], [2.801, 6.949, 8.077], [3.133, 1.137, 9.321], [6.415, 4.956, 7.101], [9.482, 3.696, 6.104], [8.738, 4.215, 2.865]], "O": [[3.999, 10.329, 10.146], [6.544, 1.376, 10.736], [6.319, 9.567, 2.987], [8.901, 7.863, 3.918], [3.465, 8.583, 1.314], [7.235, 5.128, 3.854], [6.687, 7.655, 0.799], [7.31, 2.835, 2.279], [7.908, 0.963, 7.943], [10.386, 6.16, 10.191], [5.485, 9.31, 5.991], [0.475, 1.806, 4.46], [6.365, 6.736, 6.215], [0.577, 6.003, 7.273], [2.591, 2.918, 6.738], [5.839, 1.324, 5.233], [2.704, 5.108, 0.598], [9.193, 0.5, 2.287], [3.565, 8.888, 4.119], [8.432, 5.069, 6.956], [8.335, 2.546, 5.025], [2.826, 9.012, 7.587], [7.819, 6.574, 9.364], [5.206, 3.892, 5.977], [10.651, 2.8, 7.349], [9.945, 4.883, 4.455], [5.827, 4.66, 0.453], [8.7, 5.831, 1.57], [1.478, 10.33, 2.609], [4.505, 6.95, 9.353], [0.413, 10.173, 6.522], [4.194, 0.911, 2.559], [4.884, 3.738, 2.882], [1.774, 7.889, 9.698], [0.936, 6.711, 2.038], [9.637, 0.629, 10.33], [4.775, 6.638, 3.003], [3.0, 0.523, 5.309], [0.594, 3.483, 9.873], [2.922, 4.998, 8.365], [8.557, 3.34, 10.153], [2.208, 2.948, 2.533], [6.751, 9.346, 8.848], [0.867, 8.083, 4.713], [10.235, 3.379, 1.802], [9.836, 8.84, 9.17], [3.775, 2.593, 10.589], [4.661, 0.953, 8.045], [1.579, 0.835, 0.311], [2.104, 5.015, 4.339], [9.668, 8.834, 1.486], [1.369, 0.713, 8.524], [8.613, 10.551, 4.847], [6.041, 3.99, 8.725], [3.238, 6.626, 6.142], [8.816, 7.894, 6.714]], "Zn": [[6.944, 8.475, 7.058], [3.573, 8.399, 10.225], [1.268, 6.309, 5.506], [3.405, 4.649, 6.291], [1.307, 6.466, 0.09], [10.007, 7.004, 2.607], [8.61, 10.336, 8.961], [9.492, 1.284, 4.034], [7.605, 0.926, 6.059], [5.794, 0.068, 9.532], [5.28, 8.402, 1.959], [6.205, 7.667, 9.751], [7.308, 4.82, 10.023], [10.55, 1.891, 9.121], [7.101, 2.378, 8.948], [1.21, 4.137, 8.035], [10.013, 4.421, 0.104], [4.451, 10.063, 7.414]]}}, "structure_relaxed_by_dft": {"cubic_cell_side_angstrom": 10.857, "positions_angstrom": {"In": [[5.024, 10.589, 4.207], [3.297, 5.009, 2.638], [5.339, 2.527, 1.254], [4.252, 4.71, 9.852], [9.908, 9.054, 5.393], [10.754, 10.607, 1.107], [8.881, 7.532, 0.083], [4.808, 7.374, 5.021], [1.979, 8.257, 2.812], [0.902, 9.531, 8.629], [9.624, 6.54, 8.156], [2.235, 9.412, 5.645], [6.325, 3.202, 4.291], [0.592, 3.744, 3.567], [8.261, 6.316, 5.214], [8.45, 1.853, 0.826], [6.514, 5.825, 2.006], [3.179, 10.674, 1.158], [1.826, 2.986, 0.523], [1.158, 1.435, 6.474]], "Mg": [[4.375, 2.06, 6.428], [8.245, 9.595, 2.955], [2.266, 1.202, 3.539], [2.777, 6.945, 8.056], [3.131, 1.143, 9.296], [6.406, 4.956, 7.092], [9.46, 3.695, 6.098], [8.721, 4.205, 2.869]], "O": [[3.986, 10.315, 10.122], [6.538, 1.376, 10.727], [6.314, 9.517, 3.027], [8.891, 7.846, 3.907], [3.455, 8.57, 1.304], [7.222, 5.129, 3.849], [6.689, 7.65, 0.8], [7.299, 2.839, 2.27], [7.923, 0.967, 7.923], [10.373, 6.153, 10.176], [5.478, 9.304, 5.987], [0.475, 1.797, 4.457], [6.358, 6.732, 6.214], [0.583, 6.033, 7.271], [2.596, 2.905, 6.733], [5.832, 1.329, 5.225], [2.715, 5.096, 0.587], [9.172, 0.487, 2.274], [3.558, 8.87, 4.108], [8.422, 5.069, 6.958], [8.325, 2.558, 5.0], [2.816, 9.003, 7.585], [7.811, 6.567, 9.355], [5.195, 3.897, 5.968], [10.639, 2.812, 7.333], [9.938, 4.889, 4.45], [5.817, 4.653, 0.45], [8.696, 5.808, 1.565], [1.476, 10.309, 2.609], [4.498, 6.933, 9.324], [0.412, 10.156, 6.517], [4.199, 0.904, 2.55], [4.866, 3.733, 2.881], [1.765, 7.889, 9.695], [0.963, 6.656, 2.051], [9.62, 0.618, 10.312], [4.759, 6.626, 2.998], [3.004, 0.516, 5.302], [0.582, 3.482, 9.863], [2.908, 5.0, 8.351], [8.55, 3.327, 10.132], [2.205, 2.941, 2.526], [6.738, 9.34, 8.839], [0.857, 8.073, 4.689], [10.216, 3.361, 1.807], [9.822, 8.814, 9.162], [3.772, 2.584, 10.57], [4.672, 0.96, 8.039], [1.567, 0.83, 0.308], [2.105, 4.982, 4.358], [9.685, 8.806, 1.489], [1.363, 0.724, 8.515], [8.598, 10.534, 4.833], [6.03, 3.984, 8.712], [3.226, 6.636, 6.126], [8.807, 7.894, 6.698]], "Zn": [[6.943, 8.484, 7.04], [3.575, 8.381, 10.206], [1.254, 6.303, 5.49], [3.381, 4.645, 6.265], [1.314, 6.442, 0.079], [10.016, 6.958, 2.627], [8.595, 10.313, 8.95], [9.473, 1.281, 4.016], [7.594, 0.918, 6.042], [5.782, 0.065, 9.538], [5.269, 8.394, 1.952], [6.196, 7.658, 9.731], [7.304, 4.812, 10.009], [10.5, 1.903, 9.102], [7.088, 2.369, 8.925], [1.199, 4.143, 8.034], [9.993, 4.426, 0.116], [4.449, 10.046, 7.419]]}}, "run_times": ["r²SCAN response to a field in our DFT code, 4 runs (97 to 102 atoms): 26 to 33 s each on one H100."]}